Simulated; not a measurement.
{"formula": "Sc5Ni4Pd", "space_group": "P4/mmm", "property": "orbital make-up of the electronic states", "method": {"name": "r²SCAN, with Löwdin's projections of the states", "program": "our DFT code", "known_error": "In our tests on 61 crystals, our DFT code and VASP agreed within 0.05 eV on a centre and 1 point on a share nine times in ten, but another choice of orbitals often changes a share by 10 to 60% of itself, and typically moves a centre by 0.1 eV, or by 0.3 for an early metal's d and 0.7 for a metal's p."}, "notes": ["Our DFT code projects the states on free atoms' orbitals, made orthogonal by Löwdin's method, and our own script averages over energy, so counts and shares are approximate.", "A shell's centre is the mean energy of the middle 80% of its filled states, over all its element's atoms, and its marks are the means around their 10% and 90% points. Its count includes its share of the bonds, so a formally empty shell has one too.", "Energies are from the Fermi level, and states are counted down to −12 eV, or −17 for Sc 3d. A shell may have gaps between its marks, so its centre is a mean and needn't be a level. Weight in a distant band can pull a mark far out, and the centre too.", "Densities of states are of both spins, and are converged to about 5%, except beside narrow peaks and in dips. Those at the Fermi level are averaged over about 0.1 eV, so beside a steep edge they take in its tail.", "The rest of the states lies in shells that aren't named, such as most elements' outer s, or in no orbital, as between the atoms. Most metals' empty p shells aren't projected on, so their neighbours' counts and shares take in part of that weight.", "The d shell of Sc is wide enough to take in part of the neighbours' states, so its weight in the filled states and at the Fermi level can be too high."], "values": {"filled_shells": {"Sc 3d": {"electrons_per_atom": 1.9, "centre_eV": -2.25, "lower_mark_eV": -4.0, "upper_mark_eV": -0.4}, "Ni 3d": {"electrons_per_atom": 8.9, "centre_eV": -2.12, "lower_mark_eV": -2.9, "upper_mark_eV": -1.3}, "Pd 4d": {"electrons_per_atom": 9.3, "centre_eV": -3.72, "lower_mark_eV": -4.6, "upper_mark_eV": -2.5}}, "states_at_the_fermi_level_per_eV_per_atom": 0.64, "mean_states_per_eV_per_atom_in_ranges_from_the_fermi_level": {"−1.5 to 0 eV": 0.6, "−0.3 to 0 eV": 0.61, "0 to 0.3 eV": 0.68, "0 to 1.5 eV": 1.01}, "shares_at_the_fermi_level_percent": {"Sc 3d": 43, "Ni 3d": 29, "Pd 4d": 3, "the rest": 26}, "states_at_the_fermi_level_per_eV_per_atom_of_its_element": {"Sc 3d": 0.55, "Ni 3d": 0.46, "Pd 4d": 0.16}}, "structure": {"cell": {"a": 3.168, "c": 15.981}, "sites": [["Sc", "1a", 0, 0, 0], ["Sc", "2g", 0, 0, 0.1957], ["Sc", "2g", 0, 0, 0.3913], ["Ni", "2h", 0.5, 0.5, 0.0975], ["Ni", "2h", 0.5, 0.5, 0.2941], ["Pd", "1d", 0.5, 0.5, 0.5]], "relaxed_in": "r²SCAN", "starting_structure": "a calculated one from the Alexandria database"}, "ground_state": {"method": "r²SCAN", "program": "our DFT code", "energy_above_hull_meV_per_atom": 2, "magnetic_order": "none"}, "notes_on_the_results": {"notes": ["Within 1.5 eV of the Fermi level the density of states, per eV and atom and averaged over about 0.1 eV, is highest (1.84) at +1.20 eV. It stays above half of that from +0.78 to +1.43 eV. Within 1.5 eV of the Fermi level it is lowest (0.38) at −0.90 eV."]}, "run_times": {"this_property": ["Our DFT code, r²SCAN single point with density of states (10 atoms, 363 k-points, 2,205-point k-mesh for the density of states): 18 s on 16 vCPUs (AMD EPYC)."]}}